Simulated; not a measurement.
{"formula": "Sr2BiScO6", "space_group": "P2_1/c", "property": "point defect", "of": {"defect": "interstitial H"}, "method": {"name": "r²SCAN supercell at one k-point, searched from several starting structures in PBEsol, corrected for its size, and set against HSE06's band edges", "program": "VASP 6.6.1, with our DFT code for the band edges and the permittivity, and pydefect 0.10.1 for the correction", "known_error": "This sort of defect wasn't checked systematically, but donors' levels deeper than 0.1 eV were 0.4 eV from measured ones on average, and anion vacancies' 0.6 eV; formation energies were 0.5 eV off for Schottky and Frenkel pairs, nearly all in halides, and a like calculation of neutral oxygen vacancies was 0.8 eV off."}, "notes": ["Charges from +1 to −1 were calculated, in a supercell of 80 atoms whose images lie 11.6 Å apart. There, at one mean-value k-point, away from Γ, VASP relaxed eleven defect structures with PBEsol, and then, with r²SCAN, the best at each charge that the defect held. A relaxation stops, often at its first step in the second functional, once it is predicted to gain under 4 meV more in the first or 8 meV in the second, and that gain is counted. One that runs out of steps may have up to 50 meV left. The size correction (after Kumagai and Oba) uses a static permittivity of 19 to 22 by axis.", "Only its likeliest places were calculated, so a lower one may have been missed. Only the nearest neighbours are listed, so longer bonds may be left out. In such a compound of Bi, HSE06's gap may be too wide as well as too narrow, and the levels' depths err with it. The edges' error also passes into the formation energies of charged states, and of those with a shallow or localised carrier.", "The remaining notes are on the crystal's structure and ground state.", "The gap in r²SCAN is typically 20 to 30% too narrow, by our tests."], "caution": "Some of these results are doubtful; see the notes after them.", "values": {"host_band_gap_eV": 3.71, "stable_charges": [1, -1], "further_charges_may_be_stable": true, "transition_levels": [{"charges": "+1/-1", "above_valence_band_eV": 2.93, "below_conduction_band_eV": 0.78}], "formation_energy_with_fermi_level_at_valence_band_top_eV": {"+1": -1.43, "-1": 4.42}, "formation_energy_with_fermi_level_in_mid_gap_eV": 0.42, "growth_for_these_energies": {"favours_the_defect": "most", "chemical_potentials_from_elements_at_0_K_eV": {"H": -1.18}, "in_equilibrium_with": ["solid SrSc₂O₄ from the Materials Project", "solid SrBi₂O₄ from the Materials Project", "solid Sr(OH)₂ from the Materials Project"]}}, "structure": {"cell": {"a": 5.784, "b": 5.827, "c": 10.031, "beta": 125.2}, "sites": [["Sr", "4e", 0.2572, 0.0334, 0.7501], ["Bi", "2a", 0, 0, 0], ["Sc", "2d", 0.5, 0, 0.5], ["O", "4e", 0.1758, 0.0187, 0.2499], ["O", "4e", 0.2512, 0.7135, 0.0391], ["O", "4e", 0.3257, 0.2134, 0.0391]], "relaxed_in": "r²SCAN", "starting_structure": "a calculated one from the Alexandria database"}, "ground_state": {"method": "r²SCAN", "program": "our DFT code", "energy_above_hull_meV_per_atom": 0, "magnetic_order": "none"}, "notes_on_the_results": {"notes": ["Aligned by the mean electrostatic potential, HSE06's valence-band top lies 0.75 eV below r²SCAN's, and its conduction-band bottom 0.35 eV above r²SCAN's, whose gap is 2.60 eV with the supercell's settings. These values leave out spin–orbit coupling, which widens the ground state's gap by 0.04 eV. Unless it is said below, a deep level stays put while those edges move, so its depth changes by that edge's shift.", "The level (+1/−1) is where those two charges cross, but the charge 0 may be stable between them, since the search for a trapped electron found only one that has at most a quarter of its orbital on any one atom, and whose depth this method can't give. Such a carrier can still be a small polaron that one atom shares with its neighbours. By r²SCAN or r²SCAN+rVV10, with the self-interaction taken out, most that we examined had over two thirds of their orbital on seven atoms. The charge of −1 may not be stable at all, since the state at a charge of 0 may lie lower.", "At a charge of +1, it has 1 O at 0.99 Å. At a charge of −1, it has 1 O at 1.01 Å.", "From H₂ gas at 1000 K and 1 bar, whatever else that would form, H⁺ costs −1.90 eV with the Fermi level at the valence-band top.", "These further numbers aren't settled. A state at a charge of 0 isn't counted, since a carrier might trap itself more deeply. If it is counted, then by r²SCAN's own states, at +1, 0 and −1, the metastable (+1/0) lies 0.71 eV below the conduction-band bottom. At a charge of 0 the search for a trapped electron found one that is bound by 0.92 eV, but only 24% of it lies on its leading atom. The distortion that traps the electron costs 0.98 eV, so that its light would peak at 1.80 eV.", "H is bonded at −1 as it is at +1, so it isn't a hydride there, and the two electrons are on the host.", "H₂ and O₂ are taken as no richer than at 1000 K and 1 bar, and all else is at 0 K. Steam and hydrogen's other gaseous compounds are counted only as solids at 0 K, so in a crystal that hydrogen reduces easily the true formation energy is higher. With the Fermi level less than 1.43 eV above the valence-band top its energy is below zero, so it would form until it had pushed the Fermi level back."]}, "run_times": {"this_property": ["Our DFT code, r²SCAN single point (20 atoms, 36 k-points): 10 s on 4 vCPUs (Intel Xeon).", "Our DFT code, HSE06 single point with band energies (20 atoms, 36 k-points, bands at 5 k-points): 91 s on 16 vCPUs (Intel Xeon).", "Our DFT code, r²SCAN single point with band energies (20 atoms, 64 k-points, bands at 4 k-points): 52 s on 4 vCPUs (Intel Xeon).", "Our DFT code, r²SCAN DFPT Γ-point phonons, permittivity and Born charges with their ground state (20 atoms, 60 k-points, 144-point k-mesh for the field's response in a reduced basis): 12 min on 16 vCPUs (Intel Xeon).", "pydefect, finite-size charge corrections, 16 runs: 2 to 3 s each on 4 vCPUs (AMD EPYC), summing to 38 s.", "Its runs, timed or not, include those on the perfect crystal, and any on an element, but not those behind its hull of competing phases."]}}